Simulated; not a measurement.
{"formula": "C8H16", "space_group": "P2_1/c", "property": "spin–orbit splittings at the band edges", "method": {"name": "r²SCAN with spin–orbit coupling", "program": "dft", "known_error": "In our tests on 11 semiconductors with no atom heavier than tellurium, r²SCAN's split-off energies were typically 5% under the measured ones (in Carrier and Wei, arXiv:cond-mat/0403409), while its gaps are usually too narrow, and its spin splittings have had only one test against measurement (Sakano et al., arXiv:1205.3005)."}, "notes": ["The bands, and so the gap, were made self-consistent with spin–orbit coupling, with no atom moved.", "The crystal has an inversion, which with time reversal keeps every level twofold, so no band's spins are split.", "Coordinates of k are in the reciprocal axes of the conventional cell.", "The remaining notes are on the crystal's structure and ground state.", "In a crystal of molecules, the gap in r²SCAN+rVV10 was typically 35 to 45% narrower than by G₀W₀ in our tests."], "structure": {"cell": {"a": 5.906, "b": 5.316, "c": 11.47, "beta": 103.34}, "sites": [["C", "4e", 0.042, 0.0422, 0.1293], ["C", "4e", 0.1332, 0.1537, 0.933], ["C", "4e", 0.2367, 0.0867, 0.064], ["C", "4e", 0.4042, 0.2112, 0.6264], ["H", "4e", 0.0485, 0.7215, 0.3666], ["H", "4e", 0.047, 0.1623, 0.4299], ["H", "4e", 0.1166, 0.5129, 0.7222], ["H", "4e", 0.2721, 0.1764, 0.885], ["H", "4e", 0.3114, 0.0335, 0.6285], ["H", "4e", 0.3331, 0.5907, 0.5656], ["H", "4e", 0.4843, 0.2369, 0.2189], ["H", "4e", 0.4566, 0.6766, 0.9201]], "relaxed_in": "r²SCAN+rVV10", "starting_structure": "a measured one from the Crystallography Open Database"}, "values": {"r²SCAN_gap_without_the_coupling_eV": 6.89, "r²SCAN_gap_with_the_coupling_eV": 6.89, "valence_top_at": "zone-boundary point k = (0.5, 0, 0)", "conduction_bottom_at": "near k = (0, 0.4, 0)", "valence_spin_splitting_meV": 0, "valence_spin_splitting_coefficient_α_eV_Å": 0, "conduction_spin_splitting_meV": 0, "conduction_spin_splitting_coefficient_α_eV_Å": 0}, "ground_state": {"method": "r²SCAN+rVV10", "program": "dft", "energy_above_hull_meV_per_atom": 31, "magnetic_order": "none"}, "notes_on_the_results": {"notes": ["Without the coupling, neither edge is a threefold level that lies clear of the other bands, so no split-off energy is given.", "The remaining notes are on the crystal's structure and ground state.", "Its volume ends 8% smaller than in the measured structure from which it began. The calculation leaves out thermal and zero-point expansion."]}, "run_times": {"this_property": ["r²SCAN single point, 2 runs (48 atoms): 4 s (32 k-points) and 9 s (120 k-points) on 16 vCPUs (AMD EPYC).", "r²SCAN single point with band energies, 3 runs (48 atoms, 32 k-points): from 8 s (bands at 41 k-points) to 11 s (bands at 74 k-points) on 16 vCPUs (AMD EPYC), summing to 27 s.", "r²SCAN+SOC single point with band energies (48 atoms, 32 k-points, with a search for the band edges over many further k-points): 12 s on 16 vCPUs (AMD EPYC).", "Together these used 14 vCPU-minutes."]}}